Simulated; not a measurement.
{"formula": "GaBr3", "space_group": "P2_1/c", "property": "relaxed structure and ground state", "method": {"name": "r²SCAN", "program": "dft", "in_general": "The crystal is relaxed with density functional theory in a plane-wave PAW code, using r²SCAN, a meta-GGA functional, with spin. DFT starts from a learned potential's guess (PET-MAD or PET-OMat) where that lies near the starting structure, and from the starting structure too where the guess goes far. A few collinear magnetic orders are tried wherever a moment survives, and the relaxation keeps the starting symmetry unless such an order lowers it. All this is at 0 K, for perfectly ordered crystals, without zero-point energy, spin–orbit coupling, a Hubbard U or long-range dispersion forces."}, "values": {"volume_Å3_per_atom": 34.93, "density_g_per_cm3": 3.68, "formation_energy_eV_per_atom": -0.941, "cohesive_energy_eV_per_atom": 2.65, "band_gap_eV": 3.86, "least_direct_gap_eV": 3.87, "magnetic_order": "none"}, "structure": {"cell": {"a": 9.027, "b": 5.793, "c": 11.234, "beta": 107.92}, "sites": [["Ga", "4e", 0.1978, 0.0032, 0.0488], ["Br", "4e", 0.0015, 0.7186, 0.3877], ["Br", "4e", 0.3233, 0.2548, 0.4535], ["Br", "4e", 0.3274, 0.7347, 0.7069]], "relaxed_in": "r²SCAN", "starting_structure": "a measured one from the Crystallography Open Database", "before_relaxation": {"space_group": "P2_1/c", "cell": {"a": 8.874, "b": 5.637, "c": 11.006, "beta": 107.81}, "sites": [["Ga", "4e", 0.2005, 0.0022, 0.0496], ["Br", "4e", 0.0014, 0.7233, 0.385], ["Br", "4e", 0.3276, 0.2485, 0.4531], ["Br", "4e", 0.3297, 0.7439, 0.7096]]}}, "measured": ["Measured at an unlisted temperature: a = 8.874 Å, b = 5.637 Å, c = 11.006 Å and β = 107.81° (Zeitschrift für Kristallographie 219, 88, 2004; COD 8103998). The relaxed volume is 6.6% larger. In the measured cell, the relaxed fractional coordinates put every atom within 0.06 Å of its measured place."], "notes_on_the_results": {"notes": ["Relaxed GaBr₃: space group P2_1/c, 16 atoms in the primitive cell, 34.93 Å³ per atom, 3.68 g/cm³", "Neighbours: Ga has 4 Br (2 at 2.27 and 2 at 2.47 Å) [GaBr₄ tetrahedron, angles 93 to 122°]. Br1 has 2 Ga at 2.47 Å (87° apart). Br2 has 1 Ga at 2.27 Å. Br3 has 1 Ga at 2.27 Å. The shortest Ga–Ga distance is 3.40 Å.", "The strongest bonds, judged by their lengths, form separate Ga₂Br₆ groups, and the shortest contact between those is Br–Br at 3.97 Å.", "Formation energy: −0.941 eV per atom, from α-Ga (space group Cmce) and solid Br₂ (space group Cmce).", "Magnetism: no moments survive from a start with parallel spins.", "Band gap (r²SCAN): 3.86 eV, indirect, from a point near k = (0.4, 0.42, 0.16) to Γ. The least direct gap is 3.87 eV, at Γ. Here k is in the reciprocal axes of the conventional cell."]}, "run_times": {"this_calculation": ["r²SCAN single point (16 atoms, 24 k-points, spin-polarised): 13 s on 4 vCPUs (AMD EPYC).", "r²SCAN relaxation, 2 runs (16 atoms): 6 s (72 k-points, 2 steps) and 7 s (24 k-points, 6 steps) on 16 vCPUs (AMD EPYC).", "r²SCAN single point with band energies (16 atoms, 24 k-points, bands at 56 k-points): 8 s on 16 vCPUs (AMD EPYC).", "r²SCAN single point with band energies, 3 runs (16 atoms, 24 k-points): from 10 s (bands at 8 k-points) to 11 s (bands at 11 k-points) on 4 vCPUs (AMD EPYC), summing to 31 s.", "Together these used 8.5 vCPU-minutes."]}}